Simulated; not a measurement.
{"formula": "Zr3AgO", "space_group": "Cmcm", "property": "electric field gradients and quadrupole couplings", "method": {"name": "r²SCAN", "program": "dft", "known_error": "In our tests on 74 crystals, 83 quadrupole couplings of various elements lay typically 10% from the measured ones, and within 25% four times in five, though small ones can be far off."}, "notes": ["The gradients are for atoms at rest. Vzz is the tensor's principal value of largest size. A coupling is the size of eQVzz/h, for the isotope's tabulated quadrupole moment Q (Stone, IAEA, INDC(NDS)-0833, 2021). A site's number counts its element's sites in the structure's order."], "caution": "Some of these results are doubtful; see the notes after them.", "values": {"sites": {"Zr1": {"Vzz_1e21_V_per_m2": -8.16, "asymmetry": 0.24, "isotope": "91Zr", "quadrupole_coupling_size_MHz": 34.7, "highest_NQR_line_MHz": 10.3}, "Zr2": {"Vzz_1e21_V_per_m2": 1.41, "asymmetry": 0.18, "isotope": "91Zr", "quadrupole_coupling_size_MHz": 6.0, "highest_NQR_line_MHz": 1.79}, "Ag": {"Vzz_1e21_V_per_m2": 12.1, "asymmetry": 0.25}, "O": {"Vzz_1e21_V_per_m2": -0.62, "asymmetry": 0.44, "Vzz_axis": "at 55° to its shortest bond (to Zr)", "isotope": "17O", "quadrupole_coupling_size_MHz": 0.382, "highest_NQR_line_MHz": 0.111}}}, "structure": {"cell": {"a": 3.38, "b": 11.487, "c": 9.071}, "sites": [["Zr", "4c", 0, 0.0446, 0.25], ["Zr", "8f", 0, 0.3742, 0.0447], ["Ag", "4c", 0, 0.7503, 0.25], ["O", "4a", 0, 0, 0]], "relaxed_in": "r²SCAN", "starting_structure": "a calculated one from the Alexandria database"}, "ground_state": {"method": "r²SCAN", "program": "dft", "energy_above_hull_meV_per_atom": 48, "magnetic_order": "none"}, "notes_on_the_results": {"notes": ["By Löwdin's projections, O's p orbital along the axis of Vzz holds 1.65 electrons, and the two across it 1.64 each on average. These counts move charge from anions to cations, so they compare only between sites with like neighbours, and to about 0.03 electron. In our tests an imbalance of under 0.2 electron followed the gradient poorly.", "At Zr1, Zr2 and Ag, a coarser mesh of k-points may change the gradient by up to a quarter, or by 0.04 × 10²¹ V/m² where it is small."]}, "run_times": {"this_property": ["r²SCAN single point with electric field gradients, 2 runs (10 atoms): 14 s (1,176 k-points) and 20 s (2,304 k-points) on 16 vCPUs (AMD EPYC).", "r²SCAN single point (10 atoms, 576 k-points): 40 s on 4 vCPUs (AMD EPYC).", "Together these used 12 vCPU-minutes."]}}